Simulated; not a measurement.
{"formula": "CsKB8O12F2", "space_group": "P321", "property": "spin–orbit splittings at the band edges", "method": {"name": "r²SCAN with spin–orbit coupling", "program": "dft", "known_error": "In our tests on 11 semiconductors with no atom heavier than tellurium, r²SCAN's split-off energies were typically 5% under the measured ones (in Carrier and Wei, arXiv:cond-mat/0403409), while its gaps are usually too narrow, and its spin splittings have had only one test against measurement (Sakano et al., arXiv:1205.3005)."}, "notes": ["The bands, and so the gap, were made self-consistent with spin–orbit coupling, with no atom moved.", "Coordinates of k are in the reciprocal axes of the conventional cell.", "The remaining notes are on the crystal's structure and ground state.", "The gap in r²SCAN is typically 20 to 30% too narrow, by our tests."], "values": {"r²SCAN_gap_without_the_coupling_eV": 6.97, "r²SCAN_gap_with_the_coupling_eV": 6.97, "valence_top_at": "near k = (0.01, 0.47, 0.46)", "conduction_bottom_at": "Γ", "valence_spin_splitting_meV": 0, "valence_spin_splitting_coefficient_α_eV_Å": "under 0.05", "conduction_spin_splitting_meV": 0, "conduction_spin_splitting_coefficient_α_eV_Å": "under 0.05"}, "structure": {"cell": {"a": 6.619, "c": 7.608}, "sites": [["Cs", "1a", 0, 0, 0], ["K", "1b", 0, 0, 0.5], ["B", "2d", "1/3", "2/3", 0.237], ["B", "6g", 0.0976, 0.5964, 0.7024], ["O", "6g", 0.1255, 0.67, 0.2956], ["O", "6g", 0.168, 0.4325, 0.7001], ["F", "2d", "1/3", "2/3", 0.0488]], "relaxed_in": "r²SCAN", "starting_structure": "a calculated one from the Open Quantum Materials Database"}, "ground_state": {"method": "r²SCAN", "program": "dft", "energy_above_hull_meV_per_atom": 0, "magnetic_order": "none"}, "notes_on_the_results": {"notes": ["Without the coupling, neither edge is a threefold level that lies clear of the other bands, so no split-off energy is given.", "Spins at the valence edge: the band's two branches lie within 1 meV of each other. Near L they have no splitting that is linear in k, or one with a coefficient under 0.05 eV Å. The fit gives about 0.011, which is too small to be resolved here.", "Spins at the conduction edge: the band's two branches lie within 1 meV of each other. Near Γ they have no splitting that is linear in k, or one with a coefficient under 0.05 eV Å."]}, "run_times": {"this_property": ["r²SCAN+SOC single point with band energies (24 atoms, 36 k-points, with a search for the band edges over many further k-points): 21 s on 16 vCPUs (AMD EPYC)."]}}